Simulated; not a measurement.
{"title": "PF₃ breaking its P–F bond, on bare rutile GeO₂(110)", "sort": "an etchant's dissociation", "process": "chemical etching, by neutral molecules or atoms in a vacuum, with no ions, light or solvent", "equation": "the surface + PF₃(g) → F (on 1 Ge) + PF₂ (on 1 O)", "notation": "A star marks an atom that is bound to the rest of the solid, a dot a dangling bond, and (g) one molecule or atom in the gas.", "surface": "bare rutile GeO₂(110).", "molecules": ["PF₃, phosphorus trifluoride"], "series": [{"series": "A molecule breaks one of its bonds on a bare surface (the surface: bare rutile GeO₂(110))", "what_changes": "the etchant", "here": "PF₃"}, {"series": "A molecule breaks one of its bonds on a bare surface (the etchant: PF₃)", "what_changes": "the surface and its site", "here": "bare rutile GeO₂(110)"}], "method": {"slab": "The slab was cut from the bulk crystal, with 4 trilayers, of which the lowest 2 are held. Its back is bare and relaxed. For this record DFT relaxed all but the 72 held atoms of the slab's 144 (Ge₄₈O₉₆), in a periodic cell of 10.62 by 10.62 Å at 72° (1.07 nm²) that is 27.5 Å high. The cell's sides and the held atoms' places were set beforehand, with our DFT code, another plane-wave PAW code.", "dft": "Plane-wave PAW DFT in VASP 6.6.1, with a cutoff of 500 eV, the Γ point alone, Gaussian smearing of 0.01 eV and a dipole correction. Each gas is one molecule in a box, at the same cutoff. The PAW datasets are VASP's F_GW_new, Ge_d, O_GW_new and P_h, whose projectors are applied in real space on slabs. Structures were converged on r²SCAN+rVV10's own forces, to 0.03 eV/Å unless a doubt says otherwise, by our optimiser, in which a learned potential only chooses the next point. Each energy is then a single point from a fresh start, with its total moment held at a whole number. Where a closed shell on a slab had orbitals that polarise easily, or a narrow gap, a start with opposed moments was tried too, and a triplet if that won, if the gap was narrow or, in r²SCAN+rVV10, if one atom had filled and empty levels close together. A molecule with a small gap was tried at other total moments. Other methods began from r²SCAN+rVV10's moments, and on a slab kept an open shell's total. The lowest state is given, and that search can miss a lower one. The values in HSE06-D3(BJ), rev-vdW-DF2 and RPBE are such single points on r²SCAN+rVV10's structures, and not those methods' own minima or saddles. RPBE has no dispersion term, so can put a state that dispersion binds, as it does a large adsorbed molecule, far too high. Short launches in RPBE start each run, seed its spins, and print the charges of r²SCAN+rVV10's orbitals, which they then hold still. Their energies and forces, of which VASP can warn, aren't used. HSE06's exact exchange is on VASP's coarser grid (PRECFOCK = Fast), which by an estimate puts about 1% of such cases off by 0.02 to 0.05 eV, or over 10% of a small value.", "search": "Paths were searched with the potential PET-MAD (PET-MAD-S 1.6, learned from r²SCAN without spin), with D3(BJ) added. From 1 choice of reacting atoms it relaxed 110 poses with the bonds half made, tried to climb from 18 of them to saddles, and drove the bonds from 10 other starts, and found 10 paths, repeats included. 2 of the lowest paths were then tried in DFT. The record gives one that runs downhill from the gas if there is one, and otherwise the lowest, preferring those without side reactions. Each saddle has a negative curvature in DFT, and was followed down on both sides. A lower path, or another reaction altogether, may exist. Any barrier between the gas and the path's start wasn't searched for in DFT. Beside those counts, a second search from 30 new starts, with another learned potential, offered DFT one further path. The path that is given came from it. The lowest product was sought from poses of the whole gas, and then by 208 relaxations in another learned potential, with the fragments set down at random sites or as in like cases' products. DFT relaxed 4 of the forms that those searches gave. The times that are listed leave out those searches' runs on the potentials.", "zero_point_terms": "They are harmonic, from the vibrations of 13 atoms at and around the reacting bonds, with all the others held. DFT's are from central differences of 0.03 Å, which soften the turning of an X–H, so that a free H₂'s or HF's reads up to about 200i cm⁻¹. "}, "known_errors": ["This sort of step hasn't been checked against measurements. Where 17 saddles from the same search were set against experiments, mostly for small molecules on silicon and metals, r²SCAN+rVV10's energy from the gas was off by 0.38 eV on average (70% of their mean size), and too low in 16. These checks, and any counts of repeated searches, are from calculations in our DFT code, another code. The quickest 26 of 28 steps that were searched afresh in both codes had the same sort of outcome, though in one a search found only a part of the path. Their r²SCAN+rVV10 barriers and other energies differed by a mean 0.018 eV (under 2%), and by at most 0.05 eV but for two reaction energies (0.13 and 0.28 eV), whose searches probably found different products. The other 2 weren't compared.", "In a random 44 steps with a whole barrier, a harder search from another seed moved that by a mean 0.04 eV (3%), and lowered no highest saddle by over 0.05 eV, but in two it found only a barrier 0.3 or 0.5 eV (5 or 48%) higher. Of eight with a partial or stray path, it lowered one by 1.05 eV (75% of those barriers' mean). Of 11 with no barrier, it gave a saddle in one. ", "Energies are electronic ones, extrapolated to no smearing, with no zero-point, thermal or entropy terms and no spin–orbit coupling. They hold for this slab and coverage, and the slab's size wasn't varied for this case.", "The usual search tries only some starts, at nearby pairs of sites, so for a dissociation it can miss a much easier route, such as an attack from another side or by a farther atom."], "doubts": ["Binding on this face changes with the number of layers. On the bare slab, split water is bound about 0.1 eV (7%) more weakly than with five or six."], "reacting_bonds": {"mechanism_searched": "One P–F bond parts. The halves were drawn towards open atoms of the surface, but are free to end anywhere, or to part further.", "site_and_mechanism": "with F drawn to Ge and P to O", "bonds_to_break": ["F146–P145"], "pairs_that_the_search_drew_together": ["Ge115–F146", "O139–P145"]}, "outcome": "One saddle was found on the path.", "values": [{"quantity": "barrier", "definition": "The energy of the saddle less that of the adsorbed complex. The path itself starts 0.25 eV above the latter, and no barrier between those two was calculated.", "eV": {"r²SCAN+rVV10": 0.77, "HSE06-D3(BJ)": 0.89, "rev-vdW-DF2": 0.58, "RPBE": 0.72}, "agreement": "The slab's 3 methods with dispersion span 0.31 eV, or 40% of r²SCAN+rVV10's value.", "zero_point_term_to_add_eV": {"r²SCAN+rVV10": -0.05}}, {"quantity": "saddle's energy from the gas", "definition": "The energy of the saddle less that of the reactants apart. It's negative where the saddle lies below the gas's level.", "eV": {"r²SCAN+rVV10": -0.06, "HSE06-D3(BJ)": 0.12, "rev-vdW-DF2": 0.05, "RPBE": 0.94}, "agreement": "The slab's 3 methods with dispersion disagree on the sign, and span 0.18 eV. RPBE, without dispersion, has the opposite sign to r²SCAN+rVV10.", "zero_point_term_to_add_eV": {"r²SCAN+rVV10": 0.01}}, {"quantity": "reverse barrier", "definition": "The energy of the saddle less that of the path's end.", "eV": {"r²SCAN+rVV10": 1.45, "HSE06-D3(BJ)": 1.55, "rev-vdW-DF2": 1.26, "RPBE": 1.28}, "agreement": "The slab's 3 methods with dispersion span 0.29 eV, or 20% of r²SCAN+rVV10's value.", "zero_point_term_to_add_eV": {"r²SCAN+rVV10": -0.02}}, {"quantity": "largest rise", "definition": "Each method's own largest rise from one state to a later one, between the reactants and the products, among the states that it calculated. In r²SCAN+rVV10 it's from the adsorbed complex to the saddle.", "eV": {"r²SCAN+rVV10": 0.77, "HSE06-D3(BJ)": 0.89, "rev-vdW-DF2": 0.58, "RPBE": 0.94}, "agreement": "The slab's 3 methods with dispersion span 0.31 eV, or 40% of r²SCAN+rVV10's value.", "zero_point_term_to_add_eV": {"r²SCAN+rVV10": -0.05}}, {"quantity": "adsorption energy", "definition": "The energy of the adsorbed complex less that of the reactants apart. It's negative where the gas binds, before it reacts. Only places near the reacting sites were searched.", "eV": {"r²SCAN+rVV10": -0.84, "HSE06-D3(BJ)": -0.76, "rev-vdW-DF2": -0.53, "RPBE": 0.23}, "agreement": "The slab's 3 methods with dispersion agree on the sign, and span 0.31 eV, or 37% of r²SCAN+rVV10's value. RPBE, without dispersion, has the opposite sign to r²SCAN+rVV10.", "zero_point_term_to_add_eV": {"r²SCAN+rVV10": 0.06}}, {"quantity": "reaction energy", "definition": "The energy of the path's end less that of the reactants apart. It's negative where the step releases energy. The product is the minimum in which this path ends, and may not be the lowest.", "eV": {"r²SCAN+rVV10": -1.51, "HSE06-D3(BJ)": -1.43, "rev-vdW-DF2": -1.21, "RPBE": -0.34}, "agreement": "The slab's 3 methods with dispersion agree on the sign, and span 0.30 eV, or 20% of r²SCAN+rVV10's value. RPBE, without dispersion, has the same sign as r²SCAN+rVV10.", "zero_point_term_to_add_eV": {"r²SCAN+rVV10": 0.04}}], "rate_constants": {"about": "log₁₀ of rates in s⁻¹ over one saddle at one site, by harmonic transition-state theory. Each takes its method's energies, and r²SCAN+rVV10's quantum vibrations of the atoms that the zero-point terms cover, with those under 50 cm⁻¹ raised to that. The spread is that of the methods with dispersion. It isn't the whole error, since tunnelling, other paths, anharmonic motion and the other atoms' entropy are left out. None is given where a barrier is too low for the theory, or from a molecule that the method binds by under 3kT. They haven't been checked against measurements, and aren't rates of growth or etching.", "tables": [{"of": "From the gas over the saddle. It's for a free site and an ideal gas at 1 Torr, and holds while adsorbed molecules mostly desorb again. None is given where they would mostly fill the site.", "rates": [{"celsius": 25, "log10_per_second": {"r²SCAN+rVV10": null, "HSE06-D3(BJ)": null, "rev-vdW-DF2": -0.9, "RPBE": -16.0}}, {"celsius": 250, "log10_per_second": {"r²SCAN+rVV10": 1.0, "HSE06-D3(BJ)": -0.8, "rev-vdW-DF2": -0.2, "RPBE": -8.8}, "spread_in_decades": 1.8}, {"celsius": 600, "log10_per_second": {"r²SCAN+rVV10": 1.1, "HSE06-D3(BJ)": 0.0, "rev-vdW-DF2": 0.4, "RPBE": -4.7}, "spread_in_decades": 1.1}]}, {"of": "From the adsorbed complex over the saddle. The molecule can desorb instead, so this doesn't rank gases by how readily they react. ", "rates": [{"celsius": 25, "log10_per_second": {"r²SCAN+rVV10": -0.2, "HSE06-D3(BJ)": -2.1, "rev-vdW-DF2": 3.0, "RPBE": null}, "spread_in_decades": 5.1}, {"celsius": 250, "log10_per_second": {"r²SCAN+rVV10": 5.1, "HSE06-D3(BJ)": 4.1, "rev-vdW-DF2": 7.0, "RPBE": null}, "spread_in_decades": 2.9}, {"celsius": 600, "log10_per_second": {"r²SCAN+rVV10": 8.0, "HSE06-D3(BJ)": 7.4, "rev-vdW-DF2": 9.1, "RPBE": null}, "spread_in_decades": 1.7}]}, {"of": "Backwards from the path's end over the saddle.", "rates": [{"celsius": 25, "log10_per_second": {"r²SCAN+rVV10": -11.7, "HSE06-D3(BJ)": -13.4, "rev-vdW-DF2": -8.6, "RPBE": -8.9}, "spread_in_decades": 4.8}, {"celsius": 250, "log10_per_second": {"r²SCAN+rVV10": -1.3, "HSE06-D3(BJ)": -2.2, "rev-vdW-DF2": 0.5, "RPBE": 0.3}, "spread_in_decades": 2.7}, {"celsius": 600, "log10_per_second": {"r²SCAN+rVV10": 4.3, "HSE06-D3(BJ)": 3.7, "rev-vdW-DF2": 5.4, "RPBE": 5.3}, "spread_in_decades": 1.7}]}]}, "notes": ["A separate search over sites and conformers found no product of this equation alone that lies more than 0.05 eV below this path's."], "states": {"about": "All of these are r²SCAN+rVV10's, unless a key names another method. An atom's number is its place in the cell, and a bonded neighbour is any atom within about 1.3 times the sum of the covalent radii, which at a saddle can be a mere contact. Energies count from the surface before the step, with any arriving gas far away. An imaginary wavenumber is from DFT's curvature along a direction that the optimiser's model gave, so its size is roughly a lower limit. A slab's gap and edges are those of the whole thin slab at its k-points, surface states and underside included, so they aren't the material's own. Where a molecule has no bound empty level, its LUMO is a state of its box. The dipole is the whole cell's, and is positive where its positive end is on top. Bader's charges are from VASP's smooth valence density, in basins that critic2 found, and in tests lay up to 0.23 e from those of our DFT code (about 6% of Si's, and 10% of H's). ", "in_order": [{"state": "the surface before the step", "is": "a minimum", "bonded_neighbours_Å": {"Ge115": "O103 1.80, O132 1.87, O127 1.87, O138 1.87, O133 1.87", "O139": "Ge121 1.79, Ge126 1.79"}, "bader_charges_e": {"Ge115": 2.5, "O139": -1.21}, "gap_eV": {"r²SCAN+rVV10": 2.26, "HSE06-D3(BJ)": 3.49}, "band_edges_from_the_vacuum_eV": {"r²SCAN+rVV10": {"highest_filled": -8.28, "lowest_empty": -6.02}, "HSE06-D3(BJ)": {"highest_filled": -9.17, "lowest_empty": -5.68}}, "dipole_e_Å": -0.01}, {"state": "the arriving gas", "is": "a molecule of PF₃", "lengths_Å": {"F146–P145": 1.57}, "bonded_neighbours_Å": {"P145": "F146 1.57, F147 1.57, F148 1.57", "F146": "P145 1.57"}, "bader_charges_e": {"P145": 2.4, "F146": -0.8}, "homo_lumo_gap_eV": {"r²SCAN+rVV10": 7.1, "HSE06-D3(BJ)": 8.04}}, {"state": "the adsorbed complex", "is": "a minimum off the path, the lowest that was found with the gas whole, which may lie at another site", "energy_eV": -0.84, "lengths_Å": {"F146–P145": 1.54, "P145–Ge120": 2.56, "P145–O141": 2.95}, "bonded_neighbours_Å": {"Ge120": "O108 1.87, O132 1.89, O131 1.89, O138 1.89, O137 1.89, P145 2.56", "O141": "Ge123 1.81, Ge122 1.81", "P145": "F147 1.54, F146 1.54, F148 1.54, Ge120 2.56", "F146": "P145 1.54"}, "bader_charges_e": {"Ge120": 2.42, "O141": -1.23, "P145": 2.52, "F146": -0.78, "sum over the atoms from the gas": 0.19}, "gap_eV": {"r²SCAN+rVV10": 2.31, "HSE06-D3(BJ)": 3.54}, "dipole_e_Å": 0.31, "other_bonds_since_the_reactants": "Ge120–P145 formed"}, {"state": "the path's start", "is": "a minimum", "energy_eV": -0.59, "lengths_Å": {"F146–P145": 1.66, "Ge115–F146": 2.27, "O139–P145": 2.76}}, {"state": "the saddle", "is": "a saddle", "energy_eV": -0.06, "lengths_Å": {"F146–P145": 2.21, "Ge115–F146": 1.84, "O139–P145": 1.98}, "bonded_neighbours_Å": {"Ge115": "F146 1.84, O127 1.89, O132 1.89, O133 1.89, O138 1.89, O103 1.93", "O139": "Ge126 1.89, Ge121 1.90, P145 1.98", "P145": "F148 1.56, F147 1.58, F146 2.21, O139 1.98", "F146": "Ge115 1.84, P145 2.21"}, "bader_charges_e": {"Ge115": 2.59, "O139": -1.25, "P145": 2.25, "F146": -0.72, "sum over the atoms from the gas": -0.02}, "gap_eV": {"r²SCAN+rVV10": 2.32, "HSE06-D3(BJ)": 3.52}, "dipole_e_Å": 0.19}, {"state": "the path's end", "is": "a minimum", "energy_eV": -1.51, "lengths_Å": {"F146–P145": 2.99, "Ge115–F146": 1.75, "O139–P145": 1.66}, "bonded_neighbours_Å": {"Ge115": "F146 1.75, O132 1.89, O127 1.89, O138 1.91, O133 1.91, O103 2.00", "O139": "P145 1.66, Ge126 1.95, Ge121 1.97", "P145": "F147 1.56, F148 1.59, O139 1.66", "F146": "Ge115 1.75"}, "bader_charges_e": {"Ge115": 2.6, "O139": -1.41, "P145": 2.38, "F146": -0.73, "sum over the atoms from the gas": 0.06}, "gap_eV": {"r²SCAN+rVV10": 2.29, "HSE06-D3(BJ)": 3.3}, "dipole_e_Å": 0.0}]}, "structures": {"about": "Positions in Å of the reacting groups and the atoms that hold them, with the vacuum along +z. The minima and saddles are r²SCAN+rVV10's. The slab is periodic in its plane, so two bonded atoms may be printed a cell apart.", "the path's start": "O103 8.79 2.52 14.70; Ge115 8.80 2.51 16.53; Ge121 11.79 0.85 16.84; Ge126 9.45 -0.84 16.84; O127 9.30 4.30 16.76; O132 6.95 2.61 16.76; O133 10.66 2.42 16.72; O138 8.30 0.72 16.72; O139 10.59 0.04 17.93; P145 9.36 1.39 19.99; F146 8.85 2.42 18.79; F147 8.76 2.29 21.14; F148 10.82 1.94 20.06", "the saddle": "O103 8.79 2.53 14.74; Ge115 8.83 2.48 16.67; Ge121 11.82 0.88 16.78; Ge126 9.41 -0.87 16.76; O127 9.33 4.29 16.77; O132 6.95 2.57 16.77; O133 10.72 2.41 16.61; O138 8.30 0.66 16.61; O139 10.54 0.09 17.93; P145 9.81 0.58 19.71; F146 9.01 2.24 18.49; F147 9.31 1.66 20.75; F148 11.30 0.86 20.05", "the path's end": "O103 8.80 2.52 14.75; Ge115 8.80 2.51 16.75; Ge121 11.85 0.91 16.74; Ge126 9.37 -0.88 16.71; O127 9.33 4.32 16.71; O132 6.92 2.58 16.71; O133 10.71 2.41 16.66; O138 8.30 0.67 16.65; O139 10.56 0.04 17.96; P145 10.29 0.03 19.60; F146 8.86 2.41 18.49; F147 11.12 1.31 19.96; F148 11.41 -1.04 19.95"}, "run_times": ["search for the step's paths with the learned potential PET-MAD and D3(BJ) (148 atoms): 1,609 s on 16 vCPUs (AMD EPYC).", "starts for a second search with the learned potential PET-MAD and D3(BJ) (148 atoms): 691 s on 8 vCPUs (AMD EPYC).", "searches for saddles and their ends with a learned potential, and not DFT (148 atoms): 9 s on one shared H100.", "single points on a second search's paths with the learned potential PET-MAD and D3(BJ) (148 atoms): 74 s on 4 vCPUs (AMD EPYC).", "r²SCAN+rVV10 relaxation in VASP, with the learned potential PET-MAD choosing the steps, 7 runs (144 to 148 atoms): 564 to 2,204 s each on 32 vCPUs (AMD EPYC, Intel Xeon).", "r²SCAN+rVV10 single point in VASP, after a rough start in RPBE, 10 runs (144 to 148 atoms): 566 to 815 s each on 32 vCPUs (AMD EPYC, Intel Xeon).", "r²SCAN+rVV10 relaxation of a molecule in VASP, with the learned potential PET-MAD choosing the steps (4 atoms): 199 s on 8 vCPUs (Intel Xeon).", "r²SCAN+rVV10 single point of a molecule in VASP, after a rough start in RPBE (4 atoms): 167 s on 8 vCPUs (AMD EPYC).", "r²SCAN+rVV10 search for saddles and their ends in VASP, with the learned potential PET-MAD choosing the steps (148 atoms): 6,111 s on 32 vCPUs (AMD EPYC).", "rev-vdW-DF2 single point of a molecule in VASP, after a rough start in RPBE (4 atoms): 34 s on 8 vCPUs (AMD EPYC).", "RPBE single point of a molecule in VASP, after a rough start in RPBE (4 atoms): 20 s on 8 vCPUs (AMD EPYC).", "HSE06-D3(BJ) single point of a molecule in VASP, after a rough start in RPBE (4 atoms): 28 s on 8 vCPUs (AMD EPYC).", "rev-vdW-DF2 single point in VASP, after a rough start in RPBE, 4 runs (144 to 148 atoms): 513 to 899 s each on 16 vCPUs (AMD EPYC, Intel Xeon).", "RPBE single point in VASP, after a rough start in RPBE, 4 runs (144 to 148 atoms): 495 to 857 s each on 16 vCPUs (AMD EPYC, Intel Xeon).", "HSE06-D3(BJ) single point in VASP, after a rough start in RPBE, 4 runs (144 to 148 atoms): 1,168 to 1,445 s each on 32 vCPUs (AMD EPYC, Intel Xeon).", "r²SCAN+rVV10 force constants by finite differences in VASP, 4 runs (144 to 148 atoms): 13,425 to 20,194 s each on 32 vCPUs (AMD EPYC, Intel Xeon).", "r²SCAN+rVV10 force constants by finite differences in VASP (4 atoms): 601 s on 8 vCPUs (AMD EPYC)."]}